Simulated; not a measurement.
{"material": "amorphous Ta₂O₅", "defect": "Be in place of Ta", "method": "These results are calculated by density functional theory, in the hybrid HSE06 unless a key names another functional. The film is modelled by 6 periodic cells, with no surface, which were chosen from 8 for a low energy and a wide gap. First the learned potential PET-MAD-S 1.6 quenched them from the melt at about 70 K/ps, with springs to keep hot anions from pairing. r²SCAN then aged each by keeping whichever of over 100 local disturbances lowered it, and r²SCAN+rVV10 relaxed it to zero stress. Plain r²SCAN then relaxed its atoms once more. Each site is a random Ta atom of a cell. The film only relaxes about the defect, and isn't melted or annealed with it, so an impurity that was there during growth may be bonded otherwise. Our plane-wave PAW DFT code relaxed each charge at fixed volume and spin, first in r²SCAN (500 eV) from distorted starts and from the neighbouring charges' structures, and then in HSE06 (450 eV) from the best of those, at Γ. Spin–orbit coupling and zero-point motion are left out. Charged cells have Kumagai and Oba's correction, and vertical levels that of Gake et al., both in our own code, with the film's dielectric constants from perturbation theory in r²SCAN, at Γ in one to three of its cells.", "known_error": "In our tests, mostly on vacancies, H and main-group guests in oxides and nitrides, a site's thermodynamic level in HSE06 moved by 0.05 eV in VASP at the same structures (root mean square), by 0.2 in a cell four times as large, and by 0.2 with 60% more starts, which moved a mean of six sites by 0.1. Most hardly moved, and a few by 1 eV or more. Those starts moved HSE06's vertical levels by 0.4 eV, and formation energies in both HSE06 and r²SCAN by 0.2, apart from two sites in Si₃N₄. Where we compared them, HSE06's gaps of such cells lay from about 1.5 eV under measured ones (SiO₂ and AlN) to about 1 over (Nb₂O₅), so whether a level near an edge is in a real film's gap isn't settled.", "check_against_measurements": "In HSE06, eleven vertical levels in amorphous oxides were 0.9 eV from measured absorption, photoemission and detrapping energies (root mean square), which misses our bar of 0.6, though an absorption also has the attraction that these leave out. The error in a change was 1.2 eV, against 2.1 for predicting none. HSE06's thermodynamic levels in two silicate glasses failed against redox potentials in melts: under 80% of pairs were in order, and changes were worse than predicting none. A melt compensates each charge and these cells don't, and the errors follow the defect's charge, by about 1 eV for each unit.", "definitions": "A level is the Fermi level at which two relaxed charges are equal in energy, whatever barrier lies between them. A vertical level keeps the atoms of its first charge, and has no attraction between electron and hole. Each method's edges are its own highest filled and lowest empty levels of the same cell with nothing added. They can be tail states, and they and the film's own traps can lie on the miscoordinated atoms that a fast quench leaves. U is the level at which a charge gains an electron less that at which it loses one. It is given only at sites where every carrier is on or beside the defect, and the spin on the Be changes in both steps with no bond between anions made or broken, so its mean needn't be the difference of the mean levels. A carrier counts as spread if under about half of it lies in a sphere of 15 atoms' volume. So small a cell can't hold a shallow, hydrogen-like state. A state with no unpaired electron is spin-restricted. Each method has its own state of each charge, which is the lowest that it found, except that one with a spread carrier has to be 0.7 eV lower to count, and one with a carrier trapped elsewhere 0.5 eV. Charges that weren't tried can be lower, as the film itself can trap further carriers. A bond is any contact within 0.45 Å of the covalent radii's sum that no third atom bridges at over 80°. Formation energies have the Fermi level at the method's own valence edge, and exchange atoms with hcp Be and bcc Ta. They leave out what the glass itself gained, where undoing the defect shows a gain. If the Be held all the change, its formal valence would be the charge plus 5. An atom's spin or share is that in its Voronoi cell.", "charges_tried": ["−1", "−2", "−3"], "site": "5 of 6", "place_angstrom": [5.21, 6.3, 6.72], "bonds_of_the_Ta_that_was_there_in_r2scan": "O at 1.86, O at 1.90, O at 1.91, O at 2.10, O at 2.12, O at 2.18 Å", "the_host_cells_atoms_by_number_of_bonds_in_r2scan": {"O": {"2": 46, "3": 28, "4": 1}, "Ta": {"5": 4, "6": 22, "7": 4}}, "structure_before_relaxing_made_from_the_r2scan_host": {"lattice_angstrom": [[11.188, -0.169, 0.145], [-0.169, 11.082, -0.002], [0.145, -0.003, 11.201]], "positions_angstrom": {"O1": [6.1, 0.51, 3.44], "O2": [3.11, 2.19, 7.35], "O3": [4.38, 4.87, 0.02], "O4": [6.13, 5.09, 5.58], "O5": [0.82, 10.47, 2.0], "O6": [4.6, 9.61, 4.82], "O7": [9.09, 10.78, 1.97], "O8": [0.57, 0.98, 8.39], "O9": [0.73, 4.13, 7.54], "O10": [9.71, 7.68, 3.4], "O11": [3.5, 2.63, 1.59], "O12": [9.59, 8.35, 9.29], "O13": [4.01, 9.97, 1.25], "O14": [8.76, 10.92, 9.41], "O15": [4.6, 9.09, 10.07], "O16": [3.33, 5.51, 2.93], "O17": [3.1, 0.1, 9.02], "O18": [5.71, 1.5, 1.23], "O19": [4.59, 2.23, 10.13], "O20": [6.05, 4.83, 8.09], "O21": [6.39, 0.8, 9.21], "O22": [9.71, 0.14, 6.88], "O23": [9.81, 6.3, 5.38], "O24": [10.11, 3.0, 6.06], "O25": [3.86, 6.84, 5.2], "O26": [0.37, 4.98, 4.87], "O27": [10.15, 3.55, 3.37], "O28": [6.95, 10.17, 12.5], "O29": [2.79, 3.98, 9.33], "O30": [-0.03, 6.55, 7.56], "O31": [8.14, 2.35, 8.05], "O32": [9.14, 8.61, 0.85], "O33": [0.93, 9.66, 8.52], "O34": [7.57, 3.11, 5.21], "O35": [7.09, 9.66, 7.77], "O36": [0.01, 6.6, 10.35], "O37": [0.49, 1.55, 3.14], "O38": [0.89, 6.17, 2.88], "O39": [8.79, 1.08, 3.94], "O40": [1.52, 7.44, 5.15], "O41": [5.89, 5.18, 2.36], "O42": [2.36, 9.25, 3.44], "O43": [8.45, 7.59, 7.0], "O44": [1.82, 1.86, 10.88], "O45": [2.09, 7.64, 9.39], "O46": [1.74, 10.23, 5.74], "O47": [2.69, 7.3, 1.06], "O48": [7.92, 6.28, 9.79], "O49": [4.79, 10.83, 7.16], "O50": [7.19, 0.45, 6.14], "O51": [6.9, 3.79, 10.48], "O52": [0.43, 8.21, 1.3], "O53": [1.65, 4.66, 0.56], "O54": [2.71, 4.32, 5.5], "O55": [5.72, 6.98, 11.16], "O56": [10.16, 5.57, 1.59], "O57": [7.99, 1.14, 0.3], "O58": [3.09, 0.8, 3.71], "O59": [7.5, 2.82, 2.52], "O60": [0.53, 1.07, 5.44], "O61": [8.24, 5.35, 3.58], "O62": [7.25, 9.03, 10.39], "O63": [5.06, 3.07, 3.88], "O64": [3.33, 8.65, 7.23], "O65": [7.87, 9.23, 5.02], "O66": [10.68, -0.37, -0.19], "O67": [5.18, 7.85, 2.11], "O68": [5.91, 7.12, 8.54], "O69": [3.61, 5.64, 7.52], "O70": [5.64, 2.48, 7.24], "O71": [10.62, 9.77, 4.23], "O72": [2.04, 9.85, 10.88], "O73": [10.64, 8.9, 6.71], "O74": [8.71, 4.79, 7.34], "O75": [5.92, 7.94, 6.22], "Ta76": [8.67, 10.23, 11.2], "Ta77": [4.54, 1.67, 2.87], "Ta78": [6.48, 2.0, 10.72], "Ta79": [6.83, 4.14, 3.71], "Ta80": [2.9, 3.38, -0.1], "Ta81": [3.0, 8.69, 5.35], "Ta82": [2.57, 3.99, 7.44], "Ta83": [1.21, 0.3, 10.06], "Ta84": [7.77, 7.99, 8.67], "Ta85": [10.18, 5.46, 3.55], "Ta86": [0.65, 6.26, 0.85], "Ta87": [8.11, 0.46, 7.83], "Ta88": [3.06, 9.19, 9.05], "Ta89": [5.53, 8.94, 0.55], "Ta90": [11.35, 10.69, 7.07], "Ta91": [6.24, 5.57, 9.9], "Ta92": [4.51, 6.12, 1.58], "Ta93": [7.18, 3.6, 6.96], "Ta94": [10.26, 9.18, 2.29], "Ta95": [4.57, 1.22, 8.19], "Ta96": [10.3, 2.02, 4.45], "Ta97": [7.61, 0.88, 2.38], "Ta98": [10.47, 4.8, 6.7], "Ta99": [0.14, 7.77, 8.89], "Ta100": [9.44, 8.26, 5.37], "Ta101": [1.36, 0.01, 3.9], "Ta102": [2.2, 5.79, 4.43], "Ta103": [6.16, 9.85, 5.91], "Ta104": [2.3, 9.15, 1.49], "Be105": [5.21, 6.3, 6.72]}}, "gap_in_hse06_ev": 4.89, "gap_in_r2scan_ev": 3.77, "levels": [{"charges": "−1/−2", "above_valence_edge_in_hse06_ev": 2.71, "below_conduction_edge_in_hse06_ev": 2.18, "above_valence_edge_in_r2scan_ev": 1.74, "notes_on_hse06": ["Here the spin changes on the atoms beside the Be, and hardly on the Be itself."]}, {"charges": "−2/−3", "above_valence_edge_in_hse06_ev": 1.81, "below_conduction_edge_in_hse06_ev": 3.08, "above_valence_edge_in_r2scan_ev": 1.08, "notes_on_hse06": ["Here the spin changes on the atoms beside the Be, and hardly on the Be itself."]}, {"charges": "−1/−3", "above_valence_edge_in_hse06_ev": 2.26, "below_conduction_edge_in_hse06_ev": 2.63, "above_valence_edge_in_r2scan_ev": 1.41}], "vertical_levels": [{"from_charge": "−2", "to_charge": "−3", "above_valence_edge_in_hse06_ev": 3.8, "below_conduction_edge_in_hse06_ev": 1.08}, {"from_charge": "−3", "to_charge": "−2", "above_valence_edge_in_hse06_ev": 0.38, "below_conduction_edge_in_hse06_ev": 4.51}], "states_in_hse06": [{"charge": "−1", "unpaired_electrons": 0, "carriers": "on or beside the defect", "lowest_of_the_charges_tried_at_fermi_levels": "below 2.26 eV", "formation_energy_in_r2scan_ev": 7.74, "correction_included_in_hse06_ev": 0.34, "bonds_of_the_added_Be": "O at 1.59, O at 1.69, O at 1.70, O at 1.81 Å", "new_bonds_between_anions": ["O68–O75 at 1.42 Å"], "other_minima": [{"uncorrected_energy_over_this_in_hse06_ev": 0.61, "unpaired_electrons": 0}], "unpaired_electrons_tried_in_either_method": [0, 2], "starts": {"HSE06": 2, "r²SCAN": 15}, "largest_force_ev_per_angstrom": 0.034, "relaxed_positions_of_atoms_that_moved_over_0.15_angstrom": {"O6": [4.77, 9.32, 5.04], "O9": [0.87, 4.22, 7.44], "O12": [9.81, 8.39, 9.34], "O17": [3.08, 0.27, 9.14], "O20": [6.12, 4.62, 8.4], "O25": [3.86, 6.79, 5.05], "O33": [1.02, 9.77, 8.5], "O35": [7.22, 9.56, 7.93], "O36": [0.2, 6.68, 10.34], "O43": [8.61, 7.58, 7.07], "O45": [2.25, 7.79, 9.29], "O49": [4.66, 10.55, 7.61], "O50": [6.97, 0.24, 6.29], "O51": [7.02, 3.8, 10.83], "O54": [2.65, 4.2, 5.34], "O59": [7.38, 2.79, 2.62], "O64": [3.13, 8.63, 7.13], "O65": [7.76, 9.01, 5.15], "O68": [6.17, 7.25, 8.24], "O69": [3.91, 5.42, 7.24], "O75": [5.72, 7.58, 6.93], "Ta79": [6.72, 4.24, 3.89], "Ta82": [2.76, 4.01, 7.32], "Ta84": [8.0, 7.94, 8.79], "Ta88": [3.19, 9.41, 8.9], "Ta91": [6.27, 5.38, 10.03], "Ta99": [0.36, 7.8, 8.84], "Ta103": [6.23, 9.55, 6.19], "Be105": [4.9, 6.13, 6.21]}}, {"charge": "−2", "unpaired_electrons": 1, "carriers": "on or beside the defect", "formation_energy_in_r2scan_ev": 9.48, "correction_included_in_hse06_ev": 0.77, "bonds_of_the_added_Be": "O at 1.57, O at 1.66, O at 1.72, O at 1.75 Å", "atoms_with_most_spin": [{"atom": "O69", "spin": 0.82, "from_the_added_atom_angstrom": 1.8, "bonds": "Be at 1.75, Ta at 2.02 Å"}, {"atom": "O54", "spin": 0.16, "from_the_added_atom_angstrom": 3.0, "bonds": "Ta at 1.91, Ta at 1.96 Å"}], "unpaired_electrons_tried_in_either_method": [1], "starts": {"HSE06": 3, "r²SCAN": 11}, "largest_force_ev_per_angstrom": 0.025, "relaxed_positions_of_atoms_that_moved_over_0.15_angstrom": {"O6": [4.7, 9.59, 4.99], "O12": [9.79, 8.38, 9.35], "O17": [3.09, 0.28, 9.22], "O20": [6.16, 4.59, 8.41], "O22": [9.65, -0.07, 6.88], "O25": [3.85, 6.87, 4.93], "O29": [2.98, 4.22, 9.25], "O31": [8.08, 2.27, 7.88], "O33": [1.04, 9.81, 8.49], "O35": [7.11, 9.49, 7.89], "O36": [0.22, 6.73, 10.31], "O41": [5.91, 5.29, 2.47], "O43": [8.6, 7.6, 7.07], "O44": [1.78, 2.03, 10.72], "O45": [2.2, 7.8, 9.23], "O48": [8.16, 6.2, 9.93], "O49": [4.57, 10.54, 7.68], "O50": [6.95, 0.19, 6.27], "O51": [7.04, 3.79, 10.76], "O64": [3.19, 8.6, 7.12], "O65": [7.88, 9.03, 5.03], "O66": [10.65, -0.22, -0.19], "O68": [6.19, 7.08, 8.78], "O69": [3.95, 5.48, 7.08], "O73": [10.83, 8.78, 6.8], "O75": [5.84, 7.58, 6.29], "Ta79": [6.78, 4.18, 3.87], "Ta84": [7.91, 7.89, 8.82], "Ta88": [3.19, 9.41, 8.9], "Ta91": [6.42, 5.59, 9.98], "Ta99": [0.31, 7.84, 8.76], "Ta100": [9.54, 8.18, 5.47], "Ta103": [6.28, 9.33, 6.05], "Be105": [5.07, 6.24, 5.98]}}, {"charge": "−3", "unpaired_electrons": 0, "lowest_of_the_charges_tried_at_fermi_levels": "above 2.26 eV", "formation_energy_in_r2scan_ev": 10.56, "correction_included_in_hse06_ev": 1.32, "bonds_of_the_added_Be": "O at 1.60, O at 1.62, O at 1.71, O at 1.79 Å", "unpaired_electrons_tried_in_either_method": [0], "starts": {"HSE06": 2, "r²SCAN": 9}, "largest_force_ev_per_angstrom": 0.022, "relaxed_positions_of_atoms_that_moved_over_0.15_angstrom": {"O6": [4.68, 9.54, 4.99], "O9": [0.94, 4.26, 7.42], "O12": [9.78, 8.4, 9.38], "O16": [3.27, 5.4, 2.78], "O17": [3.08, 0.3, 9.19], "O20": [6.28, 4.53, 8.44], "O22": [9.65, -0.09, 6.89], "O25": [3.83, 6.82, 4.93], "O29": [2.88, 4.05, 9.24], "O31": [8.18, 2.24, 7.86], "O33": [1.04, 9.82, 8.5], "O35": [7.08, 9.47, 7.9], "O36": [0.22, 6.72, 10.31], "O43": [8.6, 7.61, 7.09], "O44": [1.77, 2.0, 10.8], "O45": [2.21, 7.83, 9.25], "O48": [8.18, 6.21, 9.96], "O49": [4.57, 10.55, 7.67], "O50": [6.97, 0.14, 6.26], "O51": [7.05, 3.78, 10.82], "O54": [2.65, 4.24, 5.32], "O64": [3.19, 8.6, 7.13], "O65": [7.86, 8.99, 5.03], "O68": [6.21, 7.04, 8.78], "O69": [4.02, 5.45, 7.15], "O70": [5.71, 2.38, 7.15], "O73": [10.82, 8.8, 6.79], "O75": [5.82, 7.54, 6.3], "Ta79": [6.79, 4.18, 3.89], "Ta82": [2.83, 4.07, 7.29], "Ta84": [7.91, 7.89, 8.82], "Ta88": [3.2, 9.43, 8.9], "Ta91": [6.45, 5.57, 9.99], "Ta99": [0.3, 7.86, 8.79], "Ta100": [9.54, 8.19, 5.47], "Ta103": [6.25, 9.29, 6.06], "Be105": [5.02, 6.16, 6.1]}}]}